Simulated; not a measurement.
{"formula": "CaYGaO4", "space_group": "Pnma", "property": "Seebeck coefficient against doping and temperature", "of": {"carriers": "electrons"}, "method": {"name": "Boltzmann equation at a constant relaxation time, on HSE06's bands with spin–orbit coupling, as our own script fitted them to its levels and r²SCAN's", "program": "The DFT code and BoltzTraP2 26.3.1", "known_error": "In our only tests with gaps over 1 eV in r²SCAN, on three oxides and TiCoSb, whose gaps reach 2.2 eV, it fell short of all 14 measured coefficients, typically by a third. Our checks add no k-points between the lines that a note describes, so a value can occasionally be off by several times what they show, above all where many bands cross near an edge, as in a supercell."}, "notes": ["Each mass is that of one parabolic band with as many electrons and the same conductivity or Seebeck coefficient.", "The values without an axis are for grains of all orientations side by side.", "While one sign of carrier conducts, the coefficient depends on how the relaxation time changes with energy, and not on its length. The second set of values has scattering in proportion to the density of states, which in doped crystals missed measurements by more, nearly always falling short, and sometimes had the wrong sign.", "The highest power factor is sought among the dopings of 10¹⁷ to 10²¹ per cm³ that give the coefficient the carriers' own sign, and leave the Fermi level within 0.5 eV of the gap.", "Doping only moves the Fermi level in the static crystal's bands, which is crude at 10²¹ per cm³. Phonon drag and polarons are left out, and whether the crystal can be so doped or so heated isn't calculated.", "The remaining notes are on the crystal's structure and ground state.", "The gap in r²SCAN is typically 20 to 30% too narrow, by our tests."], "values": {"net_doping_per_cm3": [1e+18, 1e+19, 1e+20, 1e+21], "seebeck_coefficient_microvolt_per_K": {"300 K": [-389, -199, -62, null], "600 K": [-479, -284, -114, null], "900 K": [-533, -337, -156, null]}, "seebeck_coefficient_with_scattering_by_density_of_states_microvolt_per_K": {"300 K": [-344, -159, -38, null], "600 K": [-431, -238, -77, null], "900 K": [-482, -287, -111, null]}, "seebeck_coefficient_by_axis_microvolt_per_K": {"a": {"300 K": [null, null, -62, null], "600 K": [-479, -284, -114, null], "900 K": [-532, -336, -155, null]}, "b": {"300 K": [-389, -200, -63, null], "600 K": [-481, -286, -116, null], "900 K": [-535, -339, -158, null]}, "c": {"300 K": [-388, -199, -61, null], "600 K": [-478, -283, -113, null], "900 K": [-532, -336, -154, null]}}, "conductivity_over_relaxation_time_1e18_per_ohm_m_s": {"300 K": [0.062, 0.62, 5.8, null], "600 K": [0.06, 0.6, 5.7, null], "900 K": [0.058, 0.58, 5.6, null]}, "conductivity_over_relaxation_time_by_axis_1e18_per_ohm_m_s": {"a": {"300 K": [null, null, 5.7, null], "600 K": [0.059, 0.59, 5.6, null], "900 K": [0.057, 0.57, 5.5, null]}, "b": {"300 K": [0.065, 0.65, 6.2, null], "600 K": [0.063, 0.63, 6.1, null], "900 K": [0.061, 0.61, 6.0, null]}, "c": {"300 K": [0.06, 0.6, 5.6, null], "600 K": [0.058, 0.58, 5.5, null], "900 K": [0.056, 0.55, 5.3, null]}}, "fermi_level_above_the_conduction_band_bottom_eV": {"300 K": [-0.05, 0.02, 0.17, null], "600 K": [-0.16, -0.03, 0.15, null], "900 K": [-0.29, -0.1, 0.13, null]}, "conductivity_mass_in_electron_masses": {"300 K": [0.45, 0.46, 0.48, null], "600 K": [0.47, 0.47, 0.49, null], "900 K": [0.49, 0.49, 0.51, null]}, "seebeck_mass_in_electron_masses": {"300 K": [0.44, 0.44, 0.45, null], "600 K": [0.45, 0.45, 0.46, null], "900 K": [0.45, 0.46, 0.46, null]}, "highest_power_factor_over_relaxation_time_1e10_W_per_m_K2_s": {"300 K": 2.7, "600 K": 7.6, "900 K": 14}, "doping_at_that_power_factor_per_cm3": {"300 K": 3e+19, "600 K": 7e+19, "900 K": 1e+20}, "seebeck_coefficient_at_that_power_factor_microvolt_per_K": {"300 K": -131, "600 K": -134, "900 K": -135}, "gap_of_these_bands_eV": 5.36}, "structure": {"cell": {"a": 11.355, "b": 6.56, "c": 5.284}, "sites": [["Ca", "4a", 0, 0, 0], ["Y", "4c", 0.2221, 0.25, 0.497], ["Ga", "4c", 0.4032, 0.25, 0.941], ["O", "4c", 0.0525, 0.25, 0.7068], ["O", "4c", 0.3994, 0.25, 0.2826], ["O", "8d", 0.1699, 0.5323, 0.2713]], "relaxed_in": "r²SCAN", "starting_structure": "a calculated one from the Materials Cloud three-dimensional crystals database, as copied in the data set Massive Atomic Diversity"}, "ground_state": {"method": "r²SCAN", "program": "dft", "energy_above_hull_meV_per_atom": 0, "magnetic_order": "none"}, "notes_on_the_results": {"notes": ["The bands are r²SCAN's, corrected by a fit to HSE06's own levels at 38 k-points. Near the edges the fit misses a point that is left out of it by about 2 meV, on average.", "The bands have a gap of 5.36 eV, against a gap of 4.30 eV in r²SCAN with spin–orbit coupling.", "Within 0.3 eV of their bottom, the conduction bands have minima at Γ (one valley).", "The sums count the calculated bands' states within 1.2 eV of the band edges, with BoltzTraP2's limit on the Fermi function's argument (fd._FD_XMAX) set to 60. For the second set, our script finds the mean squared velocity at each energy in bins of 0.005 meV, on up to eight randomly shifted k-meshes.", "BoltzTraP2 interpolated the bands from 233 k-points that symmetry leaves distinct, and misses further points near the edges by about 2 meV. The crystal's lattice planes lie up to 11.4 Å apart, so each k-point near a band edge was put on a line of 12 across the zone, at right angles to those planes. As a check, the sums were repeated with lines of half as many, and with a Fourier series that is smoother from one line to the next, each time with other random shifts. That changes the given tables of Seebeck coefficients and conductivities by 4% or less, with a coefficient's size taken as at least 86 μV/K and at most 500. Any that it changes by over 5%, or doesn't give, is null, as is an axis's coefficient wherever its conductivity is. So is any mass or power factor that rests on one, or itself changes by over 10%, or whose best doping isn't settled.", "A Seebeck coefficient is also null where the Fermi level would lie over 0.5 eV beyond the gap, which wasn't calculated."]}, "run_times": {"this_property": ["r²SCAN+SOC single point with band energies, 5 runs (28 atoms, 24 k-points): from 20 s (bands at 8 k-points) to 62 s (bands at 36 k-points) on 16 vCPUs (AMD EPYC), summing to 3.2 min.", "Gaussian-process model of a hybrid's correction to the bands, 3 runs: 1 to 2 s each on 4 vCPUs (AMD EPYC), summing to 4 s.", "HSE06+SOC single point with band energies, 5 runs (28 atoms, 18 k-points, bands at 6 k-points, light settings): 1.8 to 2.4 min each on 32 vCPUs (AMD EPYC), summing to 10 min.", "r²SCAN+SOC single point with band energies, 3 runs (28 atoms, 24 k-points): from 59 s (bands at 49 k-points) to 3.2 min (bands at 50 k-points) on 16 vCPUs (Intel Xeon), summing to 6.5 min.", "BoltzTraP2, band interpolation and Boltzmann transport, 3 runs (28 atoms, 26 bands): from 21 s (162 irreducible k-points) to 34 s (233 irreducible k-points) on 4 vCPUs (Intel Xeon), summing to 79 s.", "BoltzTraP2, band interpolation and search for valleys (28 atoms, 26 bands, 91 irreducible k-points): 2 s on 4 vCPUs (Intel Xeon).", "Together these used 8.1 vCPU-hours."]}}